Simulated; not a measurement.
{"series": "Quadrupole couplings: added H atoms in amorphous Ga–Zn oxides", "what_changes": "Zn's share of the cations, and the rate of cooling where the members' names differ in it", "about": "These values are gathered from the members' own records, and the series may have further members that aren't given here. A pair of members is compared in the methods that have both. The methods disagree on it if two put it in opposite orders, each by more than any stated margin, and it's otherwise too close to tell if one is within that margin. Signs are counted likewise. A percentage is null where the mean size is within the margin. Agreement between methods doesn't show that they're right.", "quantities": [{"quantity": "the mean over a film of the size of ²H's C_Q at a hydroxyl's H at charge +1, in MHz", "methods_and_checks": ["Plane-wave PAW DFT in VASP 6.6.1, with the potentials In_d, Ga_d_GW, Zn, O and H, at 450 eV, in a periodic amorphous cell of about 72 metal atoms, made self-consistent at the one k-point (¼, ¼, ¼). Each run begins with a rough one in PBEsol, which in a charged cell gives a BRMIX warning, as it starts from neutral atoms. Every run is a single point at a structure that r²SCAN relaxed in our DFT code, in a cell that a learned potential had quenched. A defect's structure is a minimum from a search about one site. It needn't be the lowest there, nor its charge the stable one. The cell has one defect for about 100 O, and a uniform background cancels any charge. Its O are matched to the perfect film's by the least movement, which also names any vacant site, and a distance from the defect is from the nearest of that site and its H. r²SCAN and LAK are meta-GGAs, and HSE06 is a screened hybrid. A quadrupole coupling, as NMR sees it, is C_Q = eQV_zz/h, where V_zz is the largest principal value in size of the electric field gradient at the nucleus, with the atoms at rest and no spin. η is that tensor's asymmetry, from 0 to 1, and near 1 the sign of C_Q means little. Q is 2.85783 for ²H, −25.58 for ¹⁷O, 772 for ¹¹⁵In, 107 for ⁷¹Ga and 122 for ⁶⁷Zn, in mb (Pyykkö, Mol. Phys. 116, 1328, 2018), the last good to 8%. The cores are frozen, so their polarisation is left out. The atoms described are any H, any hydroxyl's O, the nearest metal to any H on metal and, where electrons are trapped, the nearby metal or pair of metals whose spheres gain most s electrons in r²SCAN. Beside an H, those must also match the metals that hold the electrons in our DFT code. If that leaves no O or no metal, the most changed one is added, which is that within 4 Å whose 1s level the defect moves most, up or down. In, Ga and Zn count as bonded to O within 2.65, 2.35 and 2.5 Å, and to H within 2.45, 2.2 and 2.25, and H to O within 1.3. Against PySCF's r²SCAN with all electrons in 11 small molecules, the gradients at In, Ga and Zn were on average 10 to 12% too small with the usual potentials, and 2 to 4% with semicore ones, which free the next s and p shells. With either they were about 4% too small at O, and 3% too large at H. In four cells of amorphous InGaZnO₄, semicore potentials raised In's by 10%, Ga's by 9% and Zn's by 4%. No value here is corrected for that. In five defects' cells with the usual potentials, a cutoff of 600 eV or four k-points moved an element's in r²SCAN by under 1% on average. No larger cell was tried, and no second code has repeated a film. Against seven measured couplings of Zn, Ga and O in crystalline oxides and hydroxides, r²SCAN's median miss was 20%, which misses our bar of 15%, LAK's 20% and HSE06's 18%. r²SCAN's were 20 to 26% too small at three Ga, 43% at the one Zn, and up to 17% too large at three O. With semicore potentials, which we tried afterwards, its median miss was 18%. We found none at In or H, or in a film. Sites with no such form, which can be most of them, give no value. Two sites that lead to one form count once, and a quantity is over those that have it in all its methods. The methods share their atoms, so they can agree on a difference that is only the sample's scatter."], "members": [{"member": "In:Ga:Zn = 0:1:0, cooled at 10 K/ps", "note": "Over 31 values, with a standard error of about 0.008. In 8, the form leaves a lasting rearrangement of the film. In 2, the form lies over another that a wider search found at its site.", "r²SCAN": 0.24, "LAK": 0.239, "HSE06": 0.241}, {"member": "In:Ga:Zn = 0:5:1, cooled at 10 K/ps", "note": "Over 33 values, with a standard error of about 0.009. In 8, the form leaves a lasting rearrangement of the film. In 4, the form lies over another that a wider search found at its site.", "r²SCAN": 0.233, "LAK": 0.232, "HSE06": 0.234}, {"member": "In:Ga:Zn = 0:2:1, cooled at 10 K/ps", "note": "Over 32 values, with a standard error of about 0.009. In 13, the form leaves a lasting rearrangement of the film. In 1, the form lies over another that a wider search found at its site.", "r²SCAN": 0.225, "LAK": 0.224, "HSE06": 0.226}, {"member": "In:Ga:Zn = 0:1:1, cooled at 10 K/ps", "note": "Over 32 values, with a standard error of about 0.009. In 12, the form leaves a lasting rearrangement of the film. In 2, the form lies over another that a wider search found at its site.", "r²SCAN": 0.232, "LAK": 0.23, "HSE06": 0.233}, {"member": "In:Ga:Zn = 0:1:2, cooled at 30 K/ps", "note": "Over 27 values, with a standard error of about 0.009. In 14, the form leaves a lasting rearrangement of the film. In 1, the form lies over another that a wider search found at its site.", "r²SCAN": 0.236, "LAK": 0.235, "HSE06": 0.237}, {"member": "In:Ga:Zn = 0:1:5, cooled at 30 K/ps", "note": "Over 28 values, with a standard error of about 0.009. In 10, the form leaves a lasting rearrangement of the film. In 2, the form lies over another that a wider search found at its site.", "r²SCAN": 0.241, "LAK": 0.24, "HSE06": 0.242}], "agreement": {"margin": 0.013, "all methods": {"on_each_member's_sign": {"agree": 6, "disagree": 0}, "on_each_pair's_order": {"agree": 2, "disagree": 0, "too_close_to_tell": 13}}, "LAK against r²SCAN": {"on_each_member's_sign": {"agree": 6, "disagree": 0}, "on_each_pair's_order": {"agree": 2, "disagree": 0, "too_close_to_tell": 13}, "mean_difference": -0.00117, "mean_absolute_difference_as_percent_of_the_mean_size": 0.5, "mean_absolute_difference_in_changes_between_members_as_percent_of_their_mean_size": null}, "HSE06 against r²SCAN": {"on_each_member's_sign": {"agree": 6, "disagree": 0}, "on_each_pair's_order": {"agree": 2, "disagree": 0, "too_close_to_tell": 13}, "mean_difference": 0.001, "mean_absolute_difference_as_percent_of_the_mean_size": 0.4, "mean_absolute_difference_in_changes_between_members_as_percent_of_their_mean_size": null}}}, {"quantity": "the mean over a film of the size of ²H's C_Q at a hydroxyl's H at charge −1 (with two electrons trapped on metals), in MHz", "methods_and_checks": ["Plane-wave PAW DFT in VASP 6.6.1, with the potentials In_d, Ga_d_GW, Zn, O and H, at 450 eV, in a periodic amorphous cell of about 72 metal atoms, made self-consistent at the one k-point (¼, ¼, ¼). Each run begins with a rough one in PBEsol, which in a charged cell gives a BRMIX warning, as it starts from neutral atoms. Every run is a single point at a structure that r²SCAN relaxed in our DFT code, in a cell that a learned potential had quenched. A defect's structure is a minimum from a search about one site. It needn't be the lowest there, nor its charge the stable one. The cell has one defect for about 100 O, and a uniform background cancels any charge. Its O are matched to the perfect film's by the least movement, which also names any vacant site, and a distance from the defect is from the nearest of that site and its H. r²SCAN and LAK are meta-GGAs, and HSE06 is a screened hybrid. A quadrupole coupling, as NMR sees it, is C_Q = eQV_zz/h, where V_zz is the largest principal value in size of the electric field gradient at the nucleus, with the atoms at rest and no spin. η is that tensor's asymmetry, from 0 to 1, and near 1 the sign of C_Q means little. Q is 2.85783 for ²H, −25.58 for ¹⁷O, 772 for ¹¹⁵In, 107 for ⁷¹Ga and 122 for ⁶⁷Zn, in mb (Pyykkö, Mol. Phys. 116, 1328, 2018), the last good to 8%. The cores are frozen, so their polarisation is left out. The atoms described are any H, any hydroxyl's O, the nearest metal to any H on metal and, where electrons are trapped, the nearby metal or pair of metals whose spheres gain most s electrons in r²SCAN. Beside an H, those must also match the metals that hold the electrons in our DFT code. If that leaves no O or no metal, the most changed one is added, which is that within 4 Å whose 1s level the defect moves most, up or down. In, Ga and Zn count as bonded to O within 2.65, 2.35 and 2.5 Å, and to H within 2.45, 2.2 and 2.25, and H to O within 1.3. Against PySCF's r²SCAN with all electrons in 11 small molecules, the gradients at In, Ga and Zn were on average 10 to 12% too small with the usual potentials, and 2 to 4% with semicore ones, which free the next s and p shells. With either they were about 4% too small at O, and 3% too large at H. In four cells of amorphous InGaZnO₄, semicore potentials raised In's by 10%, Ga's by 9% and Zn's by 4%. No value here is corrected for that. In five defects' cells with the usual potentials, a cutoff of 600 eV or four k-points moved an element's in r²SCAN by under 1% on average. No larger cell was tried, and no second code has repeated a film. Against seven measured couplings of Zn, Ga and O in crystalline oxides and hydroxides, r²SCAN's median miss was 20%, which misses our bar of 15%, LAK's 20% and HSE06's 18%. r²SCAN's were 20 to 26% too small at three Ga, 43% at the one Zn, and up to 17% too large at three O. With semicore potentials, which we tried afterwards, its median miss was 18%. We found none at In or H, or in a film. Sites with no such form, which can be most of them, give no value. Two sites that lead to one form count once, and a quantity is over those that have it in all its methods. The methods share their atoms, so they can agree on a difference that is only the sample's scatter."], "members": [{"member": "In:Ga:Zn = 0:1:0, cooled at 10 K/ps", "note": "Over 34 values, with a standard error of about 0.008. In 34, the form is of a sort that in HSE06 is almost never as stable as charge +1, except in Ga-rich films with no In. In 21, the form leaves a lasting rearrangement of the film. In 8, the form lies over another that a wider search found at its site. In 1, the form is shallow in r²SCAN, and may ionise in a larger cell.", "r²SCAN": 0.235, "LAK": 0.234, "HSE06": 0.236}, {"member": "In:Ga:Zn = 0:5:1, cooled at 10 K/ps", "note": "Over 36 values, with a standard error of about 0.009. In 20, the form leaves a lasting rearrangement of the film. In 36, the form is of a sort that in HSE06 is almost never as stable as charge +1, except in Ga-rich films with no In. In 5, the form lies over another that a wider search found at its site. In 1, the form is shallow in r²SCAN, and may ionise in a larger cell. In 1, the form relaxes to another structure in HSE06.", "r²SCAN": 0.247, "LAK": 0.246, "HSE06": 0.248}, {"member": "In:Ga:Zn = 0:2:1, cooled at 10 K/ps", "note": "Over 34 values, with a standard error of about 0.008. In 21, the form leaves a lasting rearrangement of the film. In 6, the form lies over another that a wider search found at its site. In 34, the form is of a sort that in HSE06 is almost never as stable as charge +1, except in Ga-rich films with no In. In 2, the form is shallow in r²SCAN, and may ionise in a larger cell. In 1, the form relaxes to another structure in HSE06.", "r²SCAN": 0.246, "LAK": 0.246, "HSE06": 0.248}, {"member": "In:Ga:Zn = 0:1:1, cooled at 10 K/ps", "note": "Over 33 values, with a standard error of about 0.009. In 21, the form leaves a lasting rearrangement of the film. In 33, the form is of a sort that in HSE06 is almost never as stable as charge +1, except in Ga-rich films with no In. In 6, the form lies over another that a wider search found at its site. In 2, the form is shallow in r²SCAN, and may ionise in a larger cell.", "r²SCAN": 0.233, "LAK": 0.232, "HSE06": 0.234}, {"member": "In:Ga:Zn = 0:1:2, cooled at 30 K/ps", "note": "Over 32 values, with a standard error of about 0.010. In 32, the form is of a sort that in HSE06 is almost never as stable as charge +1, except in Ga-rich films with no In. In 17, the form leaves a lasting rearrangement of the film. In 10, the form lies over another that a wider search found at its site. In 7, the form is shallow in r²SCAN, and may ionise in a larger cell. In 1, the form relaxes to another structure in HSE06.", "r²SCAN": 0.239, "LAK": 0.238, "HSE06": 0.24}, {"member": "In:Ga:Zn = 0:1:5, cooled at 30 K/ps", "note": "Over 30 values, with a standard error of about 0.008. In 21, the form leaves a lasting rearrangement of the film. In 30, the form is of a sort that in HSE06 is almost never as stable as charge +1, except in Ga-rich films with no In. In 6, the form lies over another that a wider search found at its site. In 14, the form is shallow in r²SCAN, and may ionise in a larger cell.", "r²SCAN": 0.243, "LAK": 0.242, "HSE06": 0.244}], "agreement": {"margin": 0.014, "all methods": {"on_each_member's_sign": {"agree": 6, "disagree": 0}, "on_each_pair's_order": {"agree": 0, "disagree": 0, "too_close_to_tell": 15}}, "LAK against r²SCAN": {"on_each_member's_sign": {"agree": 6, "disagree": 0}, "on_each_pair's_order": {"agree": 0, "disagree": 0, "too_close_to_tell": 15}, "mean_difference": -0.000833, "mean_absolute_difference_as_percent_of_the_mean_size": 0.3, "mean_absolute_difference_in_changes_between_members_as_percent_of_their_mean_size": null}, "HSE06 against r²SCAN": {"on_each_member's_sign": {"agree": 6, "disagree": 0}, "on_each_pair's_order": {"agree": 0, "disagree": 0, "too_close_to_tell": 15}, "mean_difference": 0.00117, "mean_absolute_difference_as_percent_of_the_mean_size": 0.5, "mean_absolute_difference_in_changes_between_members_as_percent_of_their_mean_size": null}}}, {"quantity": "the mean over a film of the size of ²H's C_Q at an H on metal at charge −1, in MHz", "methods_and_checks": ["Plane-wave PAW DFT in VASP 6.6.1, with the potentials In_d, Ga_d_GW, Zn, O and H, at 450 eV, in a periodic amorphous cell of about 72 metal atoms, made self-consistent at the one k-point (¼, ¼, ¼). Each run begins with a rough one in PBEsol, which in a charged cell gives a BRMIX warning, as it starts from neutral atoms. Every run is a single point at a structure that r²SCAN relaxed in our DFT code, in a cell that a learned potential had quenched. A defect's structure is a minimum from a search about one site. It needn't be the lowest there, nor its charge the stable one. The cell has one defect for about 100 O, and a uniform background cancels any charge. Its O are matched to the perfect film's by the least movement, which also names any vacant site, and a distance from the defect is from the nearest of that site and its H. r²SCAN and LAK are meta-GGAs, and HSE06 is a screened hybrid. A quadrupole coupling, as NMR sees it, is C_Q = eQV_zz/h, where V_zz is the largest principal value in size of the electric field gradient at the nucleus, with the atoms at rest and no spin. η is that tensor's asymmetry, from 0 to 1, and near 1 the sign of C_Q means little. Q is 2.85783 for ²H, −25.58 for ¹⁷O, 772 for ¹¹⁵In, 107 for ⁷¹Ga and 122 for ⁶⁷Zn, in mb (Pyykkö, Mol. Phys. 116, 1328, 2018), the last good to 8%. The cores are frozen, so their polarisation is left out. The atoms described are any H, any hydroxyl's O, the nearest metal to any H on metal and, where electrons are trapped, the nearby metal or pair of metals whose spheres gain most s electrons in r²SCAN. Beside an H, those must also match the metals that hold the electrons in our DFT code. If that leaves no O or no metal, the most changed one is added, which is that within 4 Å whose 1s level the defect moves most, up or down. In, Ga and Zn count as bonded to O within 2.65, 2.35 and 2.5 Å, and to H within 2.45, 2.2 and 2.25, and H to O within 1.3. Against PySCF's r²SCAN with all electrons in 11 small molecules, the gradients at In, Ga and Zn were on average 10 to 12% too small with the usual potentials, and 2 to 4% with semicore ones, which free the next s and p shells. With either they were about 4% too small at O, and 3% too large at H. In four cells of amorphous InGaZnO₄, semicore potentials raised In's by 10%, Ga's by 9% and Zn's by 4%. No value here is corrected for that. In five defects' cells with the usual potentials, a cutoff of 600 eV or four k-points moved an element's in r²SCAN by under 1% on average. No larger cell was tried, and no second code has repeated a film. Against seven measured couplings of Zn, Ga and O in crystalline oxides and hydroxides, r²SCAN's median miss was 20%, which misses our bar of 15%, LAK's 20% and HSE06's 18%. r²SCAN's were 20 to 26% too small at three Ga, 43% at the one Zn, and up to 17% too large at three O. With semicore potentials, which we tried afterwards, its median miss was 18%. We found none at In or H, or in a film. Sites with no such form, which can be most of them, give no value. Two sites that lead to one form count once, and a quantity is over those that have it in all its methods. The methods share their atoms, so they can agree on a difference that is only the sample's scatter."], "members": [{"member": "In:Ga:Zn = 0:1:0, cooled at 10 K/ps", "note": "Over 33 values, with a standard error of about 0.003. In 33, the form is of a sort that usually isn't the lowest at this charge. In 1, the form relaxes to another structure in HSE06. In 9, the form leaves a lasting rearrangement of the film. In 1, the form lies over another that a wider search found at its site.", "r²SCAN": 0.076, "LAK": 0.08, "HSE06": 0.077}, {"member": "In:Ga:Zn = 0:5:1, cooled at 10 K/ps", "note": "Over 32 values, with a standard error of about 0.003. In 32, the form is of a sort that usually isn't the lowest at this charge. In 11, the form leaves a lasting rearrangement of the film.", "r²SCAN": 0.074, "LAK": 0.077, "HSE06": 0.075}, {"member": "In:Ga:Zn = 0:2:1, cooled at 10 K/ps", "note": "Over 32 values, with a standard error of about 0.002. In 14, the form leaves a lasting rearrangement of the film. In 32, the form is of a sort that usually isn't the lowest at this charge.", "r²SCAN": 0.07, "LAK": 0.072, "HSE06": 0.071}, {"member": "In:Ga:Zn = 0:1:1, cooled at 10 K/ps", "note": "Over 34 values, with a standard error of about 0.003. In 9, the form leaves a lasting rearrangement of the film. In 34, the form is of a sort that usually isn't the lowest at this charge. In 1, the form relaxes to another structure in HSE06. In 2, the form lies over another that a wider search found at its site.", "r²SCAN": 0.063, "LAK": 0.066, "HSE06": 0.065}, {"member": "In:Ga:Zn = 0:1:2, cooled at 30 K/ps", "note": "Over 29 values, with a standard error of about 0.002. In 29, the form is of a sort that usually isn't the lowest at this charge. In 13, the form leaves a lasting rearrangement of the film. In 1, the form lies over another that a wider search found at its site.", "r²SCAN": 0.064, "LAK": 0.066, "HSE06": 0.066}, {"member": "In:Ga:Zn = 0:1:5, cooled at 30 K/ps", "note": "Over 27 values, with a standard error of about 0.003. In 10, the form leaves a lasting rearrangement of the film. In 27, the form is of a sort that usually isn't the lowest at this charge.", "r²SCAN": 0.063, "LAK": 0.065, "HSE06": 0.065}], "agreement": {"margin": 0.005, "all methods": {"on_each_member's_sign": {"agree": 6, "disagree": 0}, "on_each_pair's_order": {"agree": 9, "disagree": 0, "too_close_to_tell": 6}}, "LAK against r²SCAN": {"on_each_member's_sign": {"agree": 6, "disagree": 0}, "on_each_pair's_order": {"disagree": 0, "too_close_to_tell": 5}, "mean_difference": 0.00267, "mean_absolute_difference_as_percent_of_the_mean_size": 3.9, "mean_absolute_difference_in_changes_between_members_as_percent_of_their_mean_size": 13.5}, "HSE06 against r²SCAN": {"on_each_member's_sign": {"agree": 6, "disagree": 0}, "on_each_pair's_order": {"agree": 9, "disagree": 0, "too_close_to_tell": 6}, "mean_difference": 0.0015, "mean_absolute_difference_as_percent_of_the_mean_size": 2.2, "mean_absolute_difference_in_changes_between_members_as_percent_of_their_mean_size": 8.7}}}, {"quantity": "the mean over a film of the size of ¹⁷O's C_Q at a hydroxyl's O at charge +1, in MHz", "methods_and_checks": ["Plane-wave PAW DFT in VASP 6.6.1, with the potentials In_d, Ga_d_GW, Zn, O and H, at 450 eV, in a periodic amorphous cell of about 72 metal atoms, made self-consistent at the one k-point (¼, ¼, ¼). Each run begins with a rough one in PBEsol, which in a charged cell gives a BRMIX warning, as it starts from neutral atoms. Every run is a single point at a structure that r²SCAN relaxed in our DFT code, in a cell that a learned potential had quenched. A defect's structure is a minimum from a search about one site. It needn't be the lowest there, nor its charge the stable one. The cell has one defect for about 100 O, and a uniform background cancels any charge. Its O are matched to the perfect film's by the least movement, which also names any vacant site, and a distance from the defect is from the nearest of that site and its H. r²SCAN and LAK are meta-GGAs, and HSE06 is a screened hybrid. A quadrupole coupling, as NMR sees it, is C_Q = eQV_zz/h, where V_zz is the largest principal value in size of the electric field gradient at the nucleus, with the atoms at rest and no spin. η is that tensor's asymmetry, from 0 to 1, and near 1 the sign of C_Q means little. Q is 2.85783 for ²H, −25.58 for ¹⁷O, 772 for ¹¹⁵In, 107 for ⁷¹Ga and 122 for ⁶⁷Zn, in mb (Pyykkö, Mol. Phys. 116, 1328, 2018), the last good to 8%. The cores are frozen, so their polarisation is left out. The atoms described are any H, any hydroxyl's O, the nearest metal to any H on metal and, where electrons are trapped, the nearby metal or pair of metals whose spheres gain most s electrons in r²SCAN. Beside an H, those must also match the metals that hold the electrons in our DFT code. If that leaves no O or no metal, the most changed one is added, which is that within 4 Å whose 1s level the defect moves most, up or down. In, Ga and Zn count as bonded to O within 2.65, 2.35 and 2.5 Å, and to H within 2.45, 2.2 and 2.25, and H to O within 1.3. Against PySCF's r²SCAN with all electrons in 11 small molecules, the gradients at In, Ga and Zn were on average 10 to 12% too small with the usual potentials, and 2 to 4% with semicore ones, which free the next s and p shells. With either they were about 4% too small at O, and 3% too large at H. In four cells of amorphous InGaZnO₄, semicore potentials raised In's by 10%, Ga's by 9% and Zn's by 4%. No value here is corrected for that. In five defects' cells with the usual potentials, a cutoff of 600 eV or four k-points moved an element's in r²SCAN by under 1% on average. No larger cell was tried, and no second code has repeated a film. Against seven measured couplings of Zn, Ga and O in crystalline oxides and hydroxides, r²SCAN's median miss was 20%, which misses our bar of 15%, LAK's 20% and HSE06's 18%. r²SCAN's were 20 to 26% too small at three Ga, 43% at the one Zn, and up to 17% too large at three O. With semicore potentials, which we tried afterwards, its median miss was 18%. We found none at In or H, or in a film. Sites with no such form, which can be most of them, give no value. Two sites that lead to one form count once, and a quantity is over those that have it in all its methods. The methods share their atoms, so they can agree on a difference that is only the sample's scatter."], "members": [{"member": "In:Ga:Zn = 0:1:0, cooled at 10 K/ps", "note": "Over 31 values, with a standard error of about 0.19. In 8, the form leaves a lasting rearrangement of the film. In 2, the form lies over another that a wider search found at its site.", "r²SCAN": 6.22, "LAK": 6.24, "HSE06": 6.3}, {"member": "In:Ga:Zn = 0:5:1, cooled at 10 K/ps", "note": "Over 33 values, with a standard error of about 0.18. In 8, the form leaves a lasting rearrangement of the film. In 4, the form lies over another that a wider search found at its site.", "r²SCAN": 6.48, "LAK": 6.43, "HSE06": 6.59}, {"member": "In:Ga:Zn = 0:2:1, cooled at 10 K/ps", "note": "Over 32 values, with a standard error of about 0.17. In 13, the form leaves a lasting rearrangement of the film. In 1, the form lies over another that a wider search found at its site.", "r²SCAN": 6.01, "LAK": 5.98, "HSE06": 6.11}, {"member": "In:Ga:Zn = 0:1:1, cooled at 10 K/ps", "note": "Over 32 values, with a standard error of about 0.20. In 12, the form leaves a lasting rearrangement of the film. In 2, the form lies over another that a wider search found at its site.", "r²SCAN": 5.92, "LAK": 5.97, "HSE06": 6.02}, {"member": "In:Ga:Zn = 0:1:2, cooled at 30 K/ps", "note": "Over 27 values, with a standard error of about 0.17. In 14, the form leaves a lasting rearrangement of the film. In 1, the form lies over another that a wider search found at its site.", "r²SCAN": 5.73, "LAK": 5.86, "HSE06": 5.82}, {"member": "In:Ga:Zn = 0:1:5, cooled at 30 K/ps", "note": "Over 28 values, with a standard error of about 0.19. In 10, the form leaves a lasting rearrangement of the film. In 2, the form lies over another that a wider search found at its site.", "r²SCAN": 5.43, "LAK": 5.67, "HSE06": 5.51}], "agreement": {"margin": 0.28, "all methods": {"on_each_member's_sign": {"agree": 6, "disagree": 0}, "on_each_pair's_order": {"agree": 8, "disagree": 0, "too_close_to_tell": 7}}, "LAK against r²SCAN": {"on_each_member's_sign": {"agree": 6, "disagree": 0}, "on_each_pair's_order": {"agree": 8, "disagree": 0, "too_close_to_tell": 7}, "mean_difference": 0.06, "mean_absolute_difference_as_percent_of_the_mean_size": 1.5, "mean_absolute_difference_in_changes_between_members_as_percent_of_their_mean_size": 28.8}, "HSE06 against r²SCAN": {"on_each_member's_sign": {"agree": 6, "disagree": 0}, "on_each_pair's_order": {"agree": 9, "disagree": 0, "too_close_to_tell": 6}, "mean_difference": 0.0933, "mean_absolute_difference_as_percent_of_the_mean_size": 1.6, "mean_absolute_difference_in_changes_between_members_as_percent_of_their_mean_size": 3.2}}}, {"quantity": "the mean over a film of the size of ¹⁷O's C_Q at a hydroxyl's O at charge −1 (with two electrons trapped on metals), in MHz", "methods_and_checks": ["Plane-wave PAW DFT in VASP 6.6.1, with the potentials In_d, Ga_d_GW, Zn, O and H, at 450 eV, in a periodic amorphous cell of about 72 metal atoms, made self-consistent at the one k-point (¼, ¼, ¼). Each run begins with a rough one in PBEsol, which in a charged cell gives a BRMIX warning, as it starts from neutral atoms. Every run is a single point at a structure that r²SCAN relaxed in our DFT code, in a cell that a learned potential had quenched. A defect's structure is a minimum from a search about one site. It needn't be the lowest there, nor its charge the stable one. The cell has one defect for about 100 O, and a uniform background cancels any charge. Its O are matched to the perfect film's by the least movement, which also names any vacant site, and a distance from the defect is from the nearest of that site and its H. r²SCAN and LAK are meta-GGAs, and HSE06 is a screened hybrid. A quadrupole coupling, as NMR sees it, is C_Q = eQV_zz/h, where V_zz is the largest principal value in size of the electric field gradient at the nucleus, with the atoms at rest and no spin. η is that tensor's asymmetry, from 0 to 1, and near 1 the sign of C_Q means little. Q is 2.85783 for ²H, −25.58 for ¹⁷O, 772 for ¹¹⁵In, 107 for ⁷¹Ga and 122 for ⁶⁷Zn, in mb (Pyykkö, Mol. Phys. 116, 1328, 2018), the last good to 8%. The cores are frozen, so their polarisation is left out. The atoms described are any H, any hydroxyl's O, the nearest metal to any H on metal and, where electrons are trapped, the nearby metal or pair of metals whose spheres gain most s electrons in r²SCAN. Beside an H, those must also match the metals that hold the electrons in our DFT code. If that leaves no O or no metal, the most changed one is added, which is that within 4 Å whose 1s level the defect moves most, up or down. In, Ga and Zn count as bonded to O within 2.65, 2.35 and 2.5 Å, and to H within 2.45, 2.2 and 2.25, and H to O within 1.3. Against PySCF's r²SCAN with all electrons in 11 small molecules, the gradients at In, Ga and Zn were on average 10 to 12% too small with the usual potentials, and 2 to 4% with semicore ones, which free the next s and p shells. With either they were about 4% too small at O, and 3% too large at H. In four cells of amorphous InGaZnO₄, semicore potentials raised In's by 10%, Ga's by 9% and Zn's by 4%. No value here is corrected for that. In five defects' cells with the usual potentials, a cutoff of 600 eV or four k-points moved an element's in r²SCAN by under 1% on average. No larger cell was tried, and no second code has repeated a film. Against seven measured couplings of Zn, Ga and O in crystalline oxides and hydroxides, r²SCAN's median miss was 20%, which misses our bar of 15%, LAK's 20% and HSE06's 18%. r²SCAN's were 20 to 26% too small at three Ga, 43% at the one Zn, and up to 17% too large at three O. With semicore potentials, which we tried afterwards, its median miss was 18%. We found none at In or H, or in a film. Sites with no such form, which can be most of them, give no value. Two sites that lead to one form count once, and a quantity is over those that have it in all its methods. The methods share their atoms, so they can agree on a difference that is only the sample's scatter."], "members": [{"member": "In:Ga:Zn = 0:1:0, cooled at 10 K/ps", "note": "Over 34 values, with a standard error of about 0.19. In 34, the form is of a sort that in HSE06 is almost never as stable as charge +1, except in Ga-rich films with no In. In 21, the form leaves a lasting rearrangement of the film. In 8, the form lies over another that a wider search found at its site. In 1, the form is shallow in r²SCAN, and may ionise in a larger cell.", "r²SCAN": 6.31, "LAK": 6.31, "HSE06": 6.39}, {"member": "In:Ga:Zn = 0:5:1, cooled at 10 K/ps", "note": "Over 36 values, with a standard error of about 0.19. In 20, the form leaves a lasting rearrangement of the film. In 36, the form is of a sort that in HSE06 is almost never as stable as charge +1, except in Ga-rich films with no In. In 5, the form lies over another that a wider search found at its site. In 1, the form is shallow in r²SCAN, and may ionise in a larger cell. In 1, the form relaxes to another structure in HSE06.", "r²SCAN": 6.31, "LAK": 6.39, "HSE06": 6.38}, {"member": "In:Ga:Zn = 0:2:1, cooled at 10 K/ps", "note": "Over 34 values, with a standard error of about 0.20. In 21, the form leaves a lasting rearrangement of the film. In 6, the form lies over another that a wider search found at its site. In 34, the form is of a sort that in HSE06 is almost never as stable as charge +1, except in Ga-rich films with no In. In 2, the form is shallow in r²SCAN, and may ionise in a larger cell. In 1, the form relaxes to another structure in HSE06.", "r²SCAN": 5.81, "LAK": 5.97, "HSE06": 5.89}, {"member": "In:Ga:Zn = 0:1:1, cooled at 10 K/ps", "note": "Over 33 values, with a standard error of about 0.22. In 21, the form leaves a lasting rearrangement of the film. In 33, the form is of a sort that in HSE06 is almost never as stable as charge +1, except in Ga-rich films with no In. In 6, the form lies over another that a wider search found at its site. In 2, the form is shallow in r²SCAN, and may ionise in a larger cell.", "r²SCAN": 5.54, "LAK": 5.67, "HSE06": 5.62}, {"member": "In:Ga:Zn = 0:1:2, cooled at 30 K/ps", "note": "Over 32 values, with a standard error of about 0.22. In 32, the form is of a sort that in HSE06 is almost never as stable as charge +1, except in Ga-rich films with no In. In 17, the form leaves a lasting rearrangement of the film. In 10, the form lies over another that a wider search found at its site. In 7, the form is shallow in r²SCAN, and may ionise in a larger cell. In 1, the form relaxes to another structure in HSE06.", "r²SCAN": 5.71, "LAK": 5.83, "HSE06": 5.79}, {"member": "In:Ga:Zn = 0:1:5, cooled at 30 K/ps", "note": "Over 30 values, with a standard error of about 0.20. In 21, the form leaves a lasting rearrangement of the film. In 30, the form is of a sort that in HSE06 is almost never as stable as charge +1, except in Ga-rich films with no In. In 6, the form lies over another that a wider search found at its site. In 14, the form is shallow in r²SCAN, and may ionise in a larger cell.", "r²SCAN": 5.31, "LAK": 5.55, "HSE06": 5.39}], "agreement": {"margin": 0.31, "all methods": {"on_each_member's_sign": {"agree": 6, "disagree": 0}, "on_each_pair's_order": {"agree": 9, "disagree": 0, "too_close_to_tell": 6}}, "LAK against r²SCAN": {"on_each_member's_sign": {"agree": 6, "disagree": 0}, "on_each_pair's_order": {"agree": 9, "disagree": 0, "too_close_to_tell": 6}, "mean_difference": 0.122, "mean_absolute_difference_as_percent_of_the_mean_size": 2.1, "mean_absolute_difference_in_changes_between_members_as_percent_of_their_mean_size": 19.6}, "HSE06 against r²SCAN": {"on_each_member's_sign": {"agree": 6, "disagree": 0}, "on_each_pair's_order": {"disagree": 0, "too_close_to_tell": 5}, "mean_difference": 0.0783, "mean_absolute_difference_as_percent_of_the_mean_size": 1.3, "mean_absolute_difference_in_changes_between_members_as_percent_of_their_mean_size": 0.7}}}, {"quantity": "the mean over a film of the size of ¹⁷O's C_Q at the most changed O within 4 Å at charge −1, in MHz", "methods_and_checks": ["Plane-wave PAW DFT in VASP 6.6.1, with the potentials In_d, Ga_d_GW, Zn, O and H, at 450 eV, in a periodic amorphous cell of about 72 metal atoms, made self-consistent at the one k-point (¼, ¼, ¼). Each run begins with a rough one in PBEsol, which in a charged cell gives a BRMIX warning, as it starts from neutral atoms. Every run is a single point at a structure that r²SCAN relaxed in our DFT code, in a cell that a learned potential had quenched. A defect's structure is a minimum from a search about one site. It needn't be the lowest there, nor its charge the stable one. The cell has one defect for about 100 O, and a uniform background cancels any charge. Its O are matched to the perfect film's by the least movement, which also names any vacant site, and a distance from the defect is from the nearest of that site and its H. r²SCAN and LAK are meta-GGAs, and HSE06 is a screened hybrid. A quadrupole coupling, as NMR sees it, is C_Q = eQV_zz/h, where V_zz is the largest principal value in size of the electric field gradient at the nucleus, with the atoms at rest and no spin. η is that tensor's asymmetry, from 0 to 1, and near 1 the sign of C_Q means little. Q is 2.85783 for ²H, −25.58 for ¹⁷O, 772 for ¹¹⁵In, 107 for ⁷¹Ga and 122 for ⁶⁷Zn, in mb (Pyykkö, Mol. Phys. 116, 1328, 2018), the last good to 8%. The cores are frozen, so their polarisation is left out. The atoms described are any H, any hydroxyl's O, the nearest metal to any H on metal and, where electrons are trapped, the nearby metal or pair of metals whose spheres gain most s electrons in r²SCAN. Beside an H, those must also match the metals that hold the electrons in our DFT code. If that leaves no O or no metal, the most changed one is added, which is that within 4 Å whose 1s level the defect moves most, up or down. In, Ga and Zn count as bonded to O within 2.65, 2.35 and 2.5 Å, and to H within 2.45, 2.2 and 2.25, and H to O within 1.3. Against PySCF's r²SCAN with all electrons in 11 small molecules, the gradients at In, Ga and Zn were on average 10 to 12% too small with the usual potentials, and 2 to 4% with semicore ones, which free the next s and p shells. With either they were about 4% too small at O, and 3% too large at H. In four cells of amorphous InGaZnO₄, semicore potentials raised In's by 10%, Ga's by 9% and Zn's by 4%. No value here is corrected for that. In five defects' cells with the usual potentials, a cutoff of 600 eV or four k-points moved an element's in r²SCAN by under 1% on average. No larger cell was tried, and no second code has repeated a film. Against seven measured couplings of Zn, Ga and O in crystalline oxides and hydroxides, r²SCAN's median miss was 20%, which misses our bar of 15%, LAK's 20% and HSE06's 18%. r²SCAN's were 20 to 26% too small at three Ga, 43% at the one Zn, and up to 17% too large at three O. With semicore potentials, which we tried afterwards, its median miss was 18%. We found none at In or H, or in a film. Sites with no such form, which can be most of them, give no value. Two sites that lead to one form count once, and a quantity is over those that have it in all its methods. The methods share their atoms, so they can agree on a difference that is only the sample's scatter."], "members": [{"member": "In:Ga:Zn = 0:1:0, cooled at 10 K/ps", "note": "Over 33 values, with a standard error of about 0.18. In 33, the form is of a sort that usually isn't the lowest at this charge. In 1, the form relaxes to another structure in HSE06. In 9, the form leaves a lasting rearrangement of the film. In 1, the form lies over another that a wider search found at its site.", "r²SCAN": 4.69, "LAK": 4.41, "HSE06": 4.85}, {"member": "In:Ga:Zn = 0:5:1, cooled at 10 K/ps", "note": "Over 32 values, with a standard error of about 0.20. In 32, the form is of a sort that usually isn't the lowest at this charge. In 11, the form leaves a lasting rearrangement of the film.", "r²SCAN": 4.86, "LAK": 4.58, "HSE06": 5.02}, {"member": "In:Ga:Zn = 0:2:1, cooled at 10 K/ps", "note": "Over 32 values, with a standard error of about 0.22. In 14, the form leaves a lasting rearrangement of the film. In 32, the form is of a sort that usually isn't the lowest at this charge.", "r²SCAN": 4.39, "LAK": 4.13, "HSE06": 4.54}, {"member": "In:Ga:Zn = 0:1:1, cooled at 10 K/ps", "note": "Over 34 values, with a standard error of about 0.18. In 9, the form leaves a lasting rearrangement of the film. In 34, the form is of a sort that usually isn't the lowest at this charge. In 1, the form relaxes to another structure in HSE06. In 2, the form lies over another that a wider search found at its site.", "r²SCAN": 3.91, "LAK": 3.69, "HSE06": 4.04}, {"member": "In:Ga:Zn = 0:1:2, cooled at 30 K/ps", "note": "Over 29 values, with a standard error of about 0.28. In 29, the form is of a sort that usually isn't the lowest at this charge. In 13, the form leaves a lasting rearrangement of the film. In 1, the form lies over another that a wider search found at its site."}, {"member": "In:Ga:Zn = 0:1:5, cooled at 30 K/ps", "note": "Over 27 values, with a standard error of about 0.23. In 10, the form leaves a lasting rearrangement of the film. In 27, the form is of a sort that usually isn't the lowest at this charge.", "r²SCAN": 3.19, "LAK": 3.03, "HSE06": 3.29}]}, {"quantity": "the mean over a film of the size of ⁷¹Ga's C_Q at a metal with a share of the trapped electrons at charge −1 (with two electrons trapped on metals), in MHz", "methods_and_checks": ["Plane-wave PAW DFT in VASP 6.6.1, with the potentials In_d, Ga_d_GW, Zn, O and H, at 450 eV, in a periodic amorphous cell of about 72 metal atoms, made self-consistent at the one k-point (¼, ¼, ¼). Each run begins with a rough one in PBEsol, which in a charged cell gives a BRMIX warning, as it starts from neutral atoms. Every run is a single point at a structure that r²SCAN relaxed in our DFT code, in a cell that a learned potential had quenched. A defect's structure is a minimum from a search about one site. It needn't be the lowest there, nor its charge the stable one. The cell has one defect for about 100 O, and a uniform background cancels any charge. Its O are matched to the perfect film's by the least movement, which also names any vacant site, and a distance from the defect is from the nearest of that site and its H. r²SCAN and LAK are meta-GGAs, and HSE06 is a screened hybrid. A quadrupole coupling, as NMR sees it, is C_Q = eQV_zz/h, where V_zz is the largest principal value in size of the electric field gradient at the nucleus, with the atoms at rest and no spin. η is that tensor's asymmetry, from 0 to 1, and near 1 the sign of C_Q means little. Q is 2.85783 for ²H, −25.58 for ¹⁷O, 772 for ¹¹⁵In, 107 for ⁷¹Ga and 122 for ⁶⁷Zn, in mb (Pyykkö, Mol. Phys. 116, 1328, 2018), the last good to 8%. The cores are frozen, so their polarisation is left out. The atoms described are any H, any hydroxyl's O, the nearest metal to any H on metal and, where electrons are trapped, the nearby metal or pair of metals whose spheres gain most s electrons in r²SCAN. Beside an H, those must also match the metals that hold the electrons in our DFT code. If that leaves no O or no metal, the most changed one is added, which is that within 4 Å whose 1s level the defect moves most, up or down. In, Ga and Zn count as bonded to O within 2.65, 2.35 and 2.5 Å, and to H within 2.45, 2.2 and 2.25, and H to O within 1.3. Against PySCF's r²SCAN with all electrons in 11 small molecules, the gradients at In, Ga and Zn were on average 10 to 12% too small with the usual potentials, and 2 to 4% with semicore ones, which free the next s and p shells. With either they were about 4% too small at O, and 3% too large at H. In four cells of amorphous InGaZnO₄, semicore potentials raised In's by 10%, Ga's by 9% and Zn's by 4%. No value here is corrected for that. In five defects' cells with the usual potentials, a cutoff of 600 eV or four k-points moved an element's in r²SCAN by under 1% on average. No larger cell was tried, and no second code has repeated a film. Against seven measured couplings of Zn, Ga and O in crystalline oxides and hydroxides, r²SCAN's median miss was 20%, which misses our bar of 15%, LAK's 20% and HSE06's 18%. r²SCAN's were 20 to 26% too small at three Ga, 43% at the one Zn, and up to 17% too large at three O. With semicore potentials, which we tried afterwards, its median miss was 18%. We found none at In or H, or in a film. Sites with no such form, which can be most of them, give no value. Two sites that lead to one form count once, and a quantity is over those that have it in all its methods. The methods share their atoms, so they can agree on a difference that is only the sample's scatter."], "members": [{"member": "In:Ga:Zn = 0:1:0, cooled at 10 K/ps", "note": "Over 60 values, with a standard error of about 0.8. In 60, the form is of a sort that in HSE06 is almost never as stable as charge +1, except in Ga-rich films with no In. In 39, the form leaves a lasting rearrangement of the film. In 11, the form lies over another that a wider search found at its site. In 1, the form is shallow in r²SCAN, and may ionise in a larger cell.", "r²SCAN": 25.4, "LAK": 26.7, "HSE06": 26.5}, {"member": "In:Ga:Zn = 0:5:1, cooled at 10 K/ps", "note": "Over 57 values, with a standard error of about 0.8. In 31, the form leaves a lasting rearrangement of the film. In 57, the form is of a sort that in HSE06 is almost never as stable as charge +1, except in Ga-rich films with no In. In 9, the form lies over another that a wider search found at its site. In 1, the form is shallow in r²SCAN, and may ionise in a larger cell. In 2, the form relaxes to another structure in HSE06.", "r²SCAN": 27.1, "LAK": 28.4, "HSE06": 28.3}, {"member": "In:Ga:Zn = 0:2:1, cooled at 10 K/ps", "note": "Over 39 values, with a standard error of about 1.4. In 25, the form leaves a lasting rearrangement of the film. In 8, the form lies over another that a wider search found at its site. In 39, the form is of a sort that in HSE06 is almost never as stable as charge +1, except in Ga-rich films with no In. In 1, the form relaxes to another structure in HSE06.", "r²SCAN": 26.7, "LAK": 27.8, "HSE06": 27.8}, {"member": "In:Ga:Zn = 0:1:1, cooled at 10 K/ps", "note": "Over 38 values, with a standard error of about 1.2. In 23, the form leaves a lasting rearrangement of the film. In 38, the form is of a sort that in HSE06 is almost never as stable as charge +1, except in Ga-rich films with no In. In 1, the form is shallow in r²SCAN, and may ionise in a larger cell. In 5, the form lies over another that a wider search found at its site.", "r²SCAN": 26.1, "LAK": 27.2, "HSE06": 27.3}, {"member": "In:Ga:Zn = 0:1:2, cooled at 30 K/ps", "note": "Over 18 values, with a standard error of about 1.2. In 18, the form is of a sort that in HSE06 is almost never as stable as charge +1, except in Ga-rich films with no In. In 11, the form leaves a lasting rearrangement of the film. In 3, the form is shallow in r²SCAN, and may ionise in a larger cell. In 4, the form lies over another that a wider search found at its site. In 2, the form relaxes to another structure in HSE06.", "r²SCAN": 21.3, "LAK": 22.5, "HSE06": 22.7}, {"member": "In:Ga:Zn = 0:1:5, cooled at 30 K/ps", "note": "Over 11 values, with a standard error of about 1.7. In 8, the form leaves a lasting rearrangement of the film. In 2, the form lies over another that a wider search found at its site. In 11, the form is of a sort that in HSE06 is almost never as stable as charge +1, except in Ga-rich films with no In. In 1, the form is shallow in r²SCAN, and may ionise in a larger cell.", "r²SCAN": 22.3, "LAK": 23.3, "HSE06": 23.6}], "agreement": {"margin": 2.4, "all methods": {"on_each_member's_sign": {"agree": 6, "disagree": 0}, "on_each_pair's_order": {"agree": 8, "disagree": 0, "too_close_to_tell": 7}}, "LAK against r²SCAN": {"on_each_member's_sign": {"agree": 6, "disagree": 0}, "on_each_pair's_order": {"agree": 8, "disagree": 0, "too_close_to_tell": 7}, "mean_difference": 1.17, "mean_absolute_difference_as_percent_of_the_mean_size": 4.7, "mean_absolute_difference_in_changes_between_members_as_percent_of_their_mean_size": 5.1}, "HSE06 against r²SCAN": {"on_each_member's_sign": {"agree": 6, "disagree": 0}, "on_each_pair's_order": {"agree": 8, "disagree": 0, "too_close_to_tell": 7}, "mean_difference": 1.22, "mean_absolute_difference_as_percent_of_the_mean_size": 4.9, "mean_absolute_difference_in_changes_between_members_as_percent_of_their_mean_size": 4.9}}}, {"quantity": "the mean over a film of the size of ⁷¹Ga's C_Q at the most changed metal within 4 Å at charge +1, in MHz", "methods_and_checks": ["Plane-wave PAW DFT in VASP 6.6.1, with the potentials In_d, Ga_d_GW, Zn, O and H, at 450 eV, in a periodic amorphous cell of about 72 metal atoms, made self-consistent at the one k-point (¼, ¼, ¼). Each run begins with a rough one in PBEsol, which in a charged cell gives a BRMIX warning, as it starts from neutral atoms. Every run is a single point at a structure that r²SCAN relaxed in our DFT code, in a cell that a learned potential had quenched. A defect's structure is a minimum from a search about one site. It needn't be the lowest there, nor its charge the stable one. The cell has one defect for about 100 O, and a uniform background cancels any charge. Its O are matched to the perfect film's by the least movement, which also names any vacant site, and a distance from the defect is from the nearest of that site and its H. r²SCAN and LAK are meta-GGAs, and HSE06 is a screened hybrid. A quadrupole coupling, as NMR sees it, is C_Q = eQV_zz/h, where V_zz is the largest principal value in size of the electric field gradient at the nucleus, with the atoms at rest and no spin. η is that tensor's asymmetry, from 0 to 1, and near 1 the sign of C_Q means little. Q is 2.85783 for ²H, −25.58 for ¹⁷O, 772 for ¹¹⁵In, 107 for ⁷¹Ga and 122 for ⁶⁷Zn, in mb (Pyykkö, Mol. Phys. 116, 1328, 2018), the last good to 8%. The cores are frozen, so their polarisation is left out. The atoms described are any H, any hydroxyl's O, the nearest metal to any H on metal and, where electrons are trapped, the nearby metal or pair of metals whose spheres gain most s electrons in r²SCAN. Beside an H, those must also match the metals that hold the electrons in our DFT code. If that leaves no O or no metal, the most changed one is added, which is that within 4 Å whose 1s level the defect moves most, up or down. In, Ga and Zn count as bonded to O within 2.65, 2.35 and 2.5 Å, and to H within 2.45, 2.2 and 2.25, and H to O within 1.3. Against PySCF's r²SCAN with all electrons in 11 small molecules, the gradients at In, Ga and Zn were on average 10 to 12% too small with the usual potentials, and 2 to 4% with semicore ones, which free the next s and p shells. With either they were about 4% too small at O, and 3% too large at H. In four cells of amorphous InGaZnO₄, semicore potentials raised In's by 10%, Ga's by 9% and Zn's by 4%. No value here is corrected for that. In five defects' cells with the usual potentials, a cutoff of 600 eV or four k-points moved an element's in r²SCAN by under 1% on average. No larger cell was tried, and no second code has repeated a film. Against seven measured couplings of Zn, Ga and O in crystalline oxides and hydroxides, r²SCAN's median miss was 20%, which misses our bar of 15%, LAK's 20% and HSE06's 18%. r²SCAN's were 20 to 26% too small at three Ga, 43% at the one Zn, and up to 17% too large at three O. With semicore potentials, which we tried afterwards, its median miss was 18%. We found none at In or H, or in a film. Sites with no such form, which can be most of them, give no value. Two sites that lead to one form count once, and a quantity is over those that have it in all its methods. The methods share their atoms, so they can agree on a difference that is only the sample's scatter."], "members": [{"member": "In:Ga:Zn = 0:1:0, cooled at 10 K/ps", "note": "Over 31 values, with a standard error of about 1.3. In 8, the form leaves a lasting rearrangement of the film. In 2, the form lies over another that a wider search found at its site.", "r²SCAN": 17.6, "LAK": 17.8, "HSE06": 18.3}, {"member": "In:Ga:Zn = 0:5:1, cooled at 10 K/ps", "note": "Over 22 values, with a standard error of about 1.4. In 4, the form leaves a lasting rearrangement of the film. In 4, the form lies over another that a wider search found at its site.", "r²SCAN": 19.9, "LAK": 20.0, "HSE06": 20.6}, {"member": "In:Ga:Zn = 0:2:1, cooled at 10 K/ps", "note": "Over 19 values, with a standard error of about 1.5. In 7, the form leaves a lasting rearrangement of the film. In 1, the form lies over another that a wider search found at its site.", "r²SCAN": 18.8, "LAK": 18.8, "HSE06": 19.5}, {"member": "In:Ga:Zn = 0:1:1, cooled at 10 K/ps", "note": "Over 18 values, with a standard error of about 1.6. In 7, the form leaves a lasting rearrangement of the film.", "r²SCAN": 16.0, "LAK": 16.2, "HSE06": 16.8}, {"member": "In:Ga:Zn = 0:1:2, cooled at 30 K/ps", "note": "Over 10 values, with a standard error of about 2.7. In 6, the form leaves a lasting rearrangement of the film. In 1, the form lies over another that a wider search found at its site.", "r²SCAN": 16.1, "LAK": 16.2, "HSE06": 16.7}, {"member": "In:Ga:Zn = 0:1:5, cooled at 30 K/ps", "note": "Over 6 values, with a standard error of about 1.3. In 2, the form leaves a lasting rearrangement of the film. In 1, the form lies over another that a wider search found at its site.", "r²SCAN": 17.9, "LAK": 18.0, "HSE06": 18.6}], "agreement": {"margin": 3.8, "all methods": {"on_each_member's_sign": {"agree": 6, "disagree": 0}, "on_each_pair's_order": {"agree": 0, "disagree": 0, "too_close_to_tell": 15}}, "LAK against r²SCAN": {"on_each_member's_sign": {"agree": 6, "disagree": 0}, "on_each_pair's_order": {"agree": 0, "disagree": 0, "too_close_to_tell": 15}, "mean_difference": 0.117, "mean_absolute_difference_as_percent_of_the_mean_size": 0.7, "mean_absolute_difference_in_changes_between_members_as_percent_of_their_mean_size": null}, "HSE06 against r²SCAN": {"on_each_member's_sign": {"agree": 6, "disagree": 0}, "on_each_pair's_order": {"agree": 0, "disagree": 0, "too_close_to_tell": 15}, "mean_difference": 0.7, "mean_absolute_difference_as_percent_of_the_mean_size": 4.0, "mean_absolute_difference_in_changes_between_members_as_percent_of_their_mean_size": null}}}, {"quantity": "the mean over a film of the size of ⁷¹Ga's C_Q at the nearest metal to an H on metal at charge −1, in MHz", "methods_and_checks": ["Plane-wave PAW DFT in VASP 6.6.1, with the potentials In_d, Ga_d_GW, Zn, O and H, at 450 eV, in a periodic amorphous cell of about 72 metal atoms, made self-consistent at the one k-point (¼, ¼, ¼). Each run begins with a rough one in PBEsol, which in a charged cell gives a BRMIX warning, as it starts from neutral atoms. Every run is a single point at a structure that r²SCAN relaxed in our DFT code, in a cell that a learned potential had quenched. A defect's structure is a minimum from a search about one site. It needn't be the lowest there, nor its charge the stable one. The cell has one defect for about 100 O, and a uniform background cancels any charge. Its O are matched to the perfect film's by the least movement, which also names any vacant site, and a distance from the defect is from the nearest of that site and its H. r²SCAN and LAK are meta-GGAs, and HSE06 is a screened hybrid. A quadrupole coupling, as NMR sees it, is C_Q = eQV_zz/h, where V_zz is the largest principal value in size of the electric field gradient at the nucleus, with the atoms at rest and no spin. η is that tensor's asymmetry, from 0 to 1, and near 1 the sign of C_Q means little. Q is 2.85783 for ²H, −25.58 for ¹⁷O, 772 for ¹¹⁵In, 107 for ⁷¹Ga and 122 for ⁶⁷Zn, in mb (Pyykkö, Mol. Phys. 116, 1328, 2018), the last good to 8%. The cores are frozen, so their polarisation is left out. The atoms described are any H, any hydroxyl's O, the nearest metal to any H on metal and, where electrons are trapped, the nearby metal or pair of metals whose spheres gain most s electrons in r²SCAN. Beside an H, those must also match the metals that hold the electrons in our DFT code. If that leaves no O or no metal, the most changed one is added, which is that within 4 Å whose 1s level the defect moves most, up or down. In, Ga and Zn count as bonded to O within 2.65, 2.35 and 2.5 Å, and to H within 2.45, 2.2 and 2.25, and H to O within 1.3. Against PySCF's r²SCAN with all electrons in 11 small molecules, the gradients at In, Ga and Zn were on average 10 to 12% too small with the usual potentials, and 2 to 4% with semicore ones, which free the next s and p shells. With either they were about 4% too small at O, and 3% too large at H. In four cells of amorphous InGaZnO₄, semicore potentials raised In's by 10%, Ga's by 9% and Zn's by 4%. No value here is corrected for that. In five defects' cells with the usual potentials, a cutoff of 600 eV or four k-points moved an element's in r²SCAN by under 1% on average. No larger cell was tried, and no second code has repeated a film. Against seven measured couplings of Zn, Ga and O in crystalline oxides and hydroxides, r²SCAN's median miss was 20%, which misses our bar of 15%, LAK's 20% and HSE06's 18%. r²SCAN's were 20 to 26% too small at three Ga, 43% at the one Zn, and up to 17% too large at three O. With semicore potentials, which we tried afterwards, its median miss was 18%. We found none at In or H, or in a film. Sites with no such form, which can be most of them, give no value. Two sites that lead to one form count once, and a quantity is over those that have it in all its methods. The methods share their atoms, so they can agree on a difference that is only the sample's scatter."], "members": [{"member": "In:Ga:Zn = 0:1:0, cooled at 10 K/ps", "note": "Over 33 values, with a standard error of about 1.7. In 33, the form is of a sort that usually isn't the lowest at this charge. In 1, the form relaxes to another structure in HSE06. In 9, the form leaves a lasting rearrangement of the film. In 1, the form lies over another that a wider search found at its site.", "r²SCAN": 24.6, "LAK": 24.6, "HSE06": 25.2}, {"member": "In:Ga:Zn = 0:5:1, cooled at 10 K/ps", "note": "Over 26 values, with a standard error of about 1.5. In 26, the form is of a sort that usually isn't the lowest at this charge. In 10, the form leaves a lasting rearrangement of the film.", "r²SCAN": 22.3, "LAK": 22.3, "HSE06": 22.8}, {"member": "In:Ga:Zn = 0:2:1, cooled at 10 K/ps", "note": "Over 24 values, with a standard error of about 1.7. In 10, the form leaves a lasting rearrangement of the film. In 24, the form is of a sort that usually isn't the lowest at this charge."}, {"member": "In:Ga:Zn = 0:1:1, cooled at 10 K/ps", "note": "Over 9 values, with a standard error of about 3.3. In 9, the form is of a sort that usually isn't the lowest at this charge. In 3, the form leaves a lasting rearrangement of the film. In 2, the form lies over another that a wider search found at its site.", "r²SCAN": 26.0, "LAK": 26.2, "HSE06": 26.8}, {"member": "In:Ga:Zn = 0:1:2, cooled at 30 K/ps", "note": "Over 7 values, with a standard error of about 3.9. In 7, the form is of a sort that usually isn't the lowest at this charge. In 3, the form leaves a lasting rearrangement of the film.", "r²SCAN": 22.1, "LAK": 22.2, "HSE06": 22.8}]}, {"quantity": "the mean over a film of the size of ⁶⁷Zn's C_Q at a metal with a share of the trapped electrons at charge −1 (with two electrons trapped on metals), in MHz", "methods_and_checks": ["Plane-wave PAW DFT in VASP 6.6.1, with the potentials In_d, Ga_d_GW, Zn, O and H, at 450 eV, in a periodic amorphous cell of about 72 metal atoms, made self-consistent at the one k-point (¼, ¼, ¼). Each run begins with a rough one in PBEsol, which in a charged cell gives a BRMIX warning, as it starts from neutral atoms. Every run is a single point at a structure that r²SCAN relaxed in our DFT code, in a cell that a learned potential had quenched. A defect's structure is a minimum from a search about one site. It needn't be the lowest there, nor its charge the stable one. The cell has one defect for about 100 O, and a uniform background cancels any charge. Its O are matched to the perfect film's by the least movement, which also names any vacant site, and a distance from the defect is from the nearest of that site and its H. r²SCAN and LAK are meta-GGAs, and HSE06 is a screened hybrid. A quadrupole coupling, as NMR sees it, is C_Q = eQV_zz/h, where V_zz is the largest principal value in size of the electric field gradient at the nucleus, with the atoms at rest and no spin. η is that tensor's asymmetry, from 0 to 1, and near 1 the sign of C_Q means little. Q is 2.85783 for ²H, −25.58 for ¹⁷O, 772 for ¹¹⁵In, 107 for ⁷¹Ga and 122 for ⁶⁷Zn, in mb (Pyykkö, Mol. Phys. 116, 1328, 2018), the last good to 8%. The cores are frozen, so their polarisation is left out. The atoms described are any H, any hydroxyl's O, the nearest metal to any H on metal and, where electrons are trapped, the nearby metal or pair of metals whose spheres gain most s electrons in r²SCAN. Beside an H, those must also match the metals that hold the electrons in our DFT code. If that leaves no O or no metal, the most changed one is added, which is that within 4 Å whose 1s level the defect moves most, up or down. In, Ga and Zn count as bonded to O within 2.65, 2.35 and 2.5 Å, and to H within 2.45, 2.2 and 2.25, and H to O within 1.3. Against PySCF's r²SCAN with all electrons in 11 small molecules, the gradients at In, Ga and Zn were on average 10 to 12% too small with the usual potentials, and 2 to 4% with semicore ones, which free the next s and p shells. With either they were about 4% too small at O, and 3% too large at H. In four cells of amorphous InGaZnO₄, semicore potentials raised In's by 10%, Ga's by 9% and Zn's by 4%. No value here is corrected for that. In five defects' cells with the usual potentials, a cutoff of 600 eV or four k-points moved an element's in r²SCAN by under 1% on average. No larger cell was tried, and no second code has repeated a film. Against seven measured couplings of Zn, Ga and O in crystalline oxides and hydroxides, r²SCAN's median miss was 20%, which misses our bar of 15%, LAK's 20% and HSE06's 18%. r²SCAN's were 20 to 26% too small at three Ga, 43% at the one Zn, and up to 17% too large at three O. With semicore potentials, which we tried afterwards, its median miss was 18%. We found none at In or H, or in a film. Sites with no such form, which can be most of them, give no value. Two sites that lead to one form count once, and a quantity is over those that have it in all its methods. The methods share their atoms, so they can agree on a difference that is only the sample's scatter."], "members": [{"member": "In:Ga:Zn = 0:5:1, cooled at 10 K/ps", "note": "Over 9 values, with a standard error of about 2.1. In 9, the form is of a sort that in HSE06 is almost never as stable as charge +1, except in Ga-rich films with no In. In 1, the form is shallow in r²SCAN, and may ionise in a larger cell. In 7, the form leaves a lasting rearrangement of the film. In 1, the form lies over another that a wider search found at its site.", "r²SCAN": 23.0, "LAK": 23.6, "HSE06": 23.9}, {"member": "In:Ga:Zn = 0:2:1, cooled at 10 K/ps", "note": "Over 21 values, with a standard error of about 2.2. In 11, the form leaves a lasting rearrangement of the film. In 2, the form lies over another that a wider search found at its site. In 21, the form is of a sort that in HSE06 is almost never as stable as charge +1, except in Ga-rich films with no In. In 4, the form is shallow in r²SCAN, and may ionise in a larger cell. In 1, the form relaxes to another structure in HSE06.", "r²SCAN": 23.5, "LAK": 24.2, "HSE06": 24.6}, {"member": "In:Ga:Zn = 0:1:1, cooled at 10 K/ps", "note": "Over 27 values, with a standard error of about 2.0. In 7, the form lies over another that a wider search found at its site. In 27, the form is of a sort that in HSE06 is almost never as stable as charge +1, except in Ga-rich films with no In. In 3, the form is shallow in r²SCAN, and may ionise in a larger cell. In 19, the form leaves a lasting rearrangement of the film.", "r²SCAN": 27.0, "LAK": 27.7, "HSE06": 28.2}, {"member": "In:Ga:Zn = 0:1:2, cooled at 30 K/ps", "note": "Over 38 values, with a standard error of about 1.5. In 38, the form is of a sort that in HSE06 is almost never as stable as charge +1, except in Ga-rich films with no In. In 22, the form leaves a lasting rearrangement of the film. In 12, the form lies over another that a wider search found at its site. In 8, the form is shallow in r²SCAN, and may ionise in a larger cell.", "r²SCAN": 25.8, "LAK": 26.5, "HSE06": 27.1}, {"member": "In:Ga:Zn = 0:1:5, cooled at 30 K/ps", "note": "Over 42 values, with a standard error of about 1.5. In 29, the form leaves a lasting rearrangement of the film. In 42, the form is of a sort that in HSE06 is almost never as stable as charge +1, except in Ga-rich films with no In. In 9, the form lies over another that a wider search found at its site. In 23, the form is shallow in r²SCAN, and may ionise in a larger cell.", "r²SCAN": 24.6, "LAK": 25.4, "HSE06": 26.0}], "agreement": {"margin": 3.2, "all methods": {"on_each_member's_sign": {"agree": 5, "disagree": 0}, "on_each_pair's_order": {"agree": 2, "disagree": 0, "too_close_to_tell": 8}}, "LAK against r²SCAN": {"on_each_member's_sign": {"agree": 5, "disagree": 0}, "on_each_pair's_order": {"agree": 2, "disagree": 0, "too_close_to_tell": 8}, "mean_difference": 0.7, "mean_absolute_difference_as_percent_of_the_mean_size": 2.8, "mean_absolute_difference_in_changes_between_members_as_percent_of_their_mean_size": null}, "HSE06 against r²SCAN": {"on_each_member's_sign": {"agree": 5, "disagree": 0}, "on_each_pair's_order": {"agree": 2, "disagree": 0, "too_close_to_tell": 8}, "mean_difference": 1.18, "mean_absolute_difference_as_percent_of_the_mean_size": 4.8, "mean_absolute_difference_in_changes_between_members_as_percent_of_their_mean_size": null}}}, {"quantity": "the mean over a film of the size of ⁶⁷Zn's C_Q at the most changed metal within 4 Å at charge +1, in MHz", "methods_and_checks": ["Plane-wave PAW DFT in VASP 6.6.1, with the potentials In_d, Ga_d_GW, Zn, O and H, at 450 eV, in a periodic amorphous cell of about 72 metal atoms, made self-consistent at the one k-point (¼, ¼, ¼). Each run begins with a rough one in PBEsol, which in a charged cell gives a BRMIX warning, as it starts from neutral atoms. Every run is a single point at a structure that r²SCAN relaxed in our DFT code, in a cell that a learned potential had quenched. A defect's structure is a minimum from a search about one site. It needn't be the lowest there, nor its charge the stable one. The cell has one defect for about 100 O, and a uniform background cancels any charge. Its O are matched to the perfect film's by the least movement, which also names any vacant site, and a distance from the defect is from the nearest of that site and its H. r²SCAN and LAK are meta-GGAs, and HSE06 is a screened hybrid. A quadrupole coupling, as NMR sees it, is C_Q = eQV_zz/h, where V_zz is the largest principal value in size of the electric field gradient at the nucleus, with the atoms at rest and no spin. η is that tensor's asymmetry, from 0 to 1, and near 1 the sign of C_Q means little. Q is 2.85783 for ²H, −25.58 for ¹⁷O, 772 for ¹¹⁵In, 107 for ⁷¹Ga and 122 for ⁶⁷Zn, in mb (Pyykkö, Mol. Phys. 116, 1328, 2018), the last good to 8%. The cores are frozen, so their polarisation is left out. The atoms described are any H, any hydroxyl's O, the nearest metal to any H on metal and, where electrons are trapped, the nearby metal or pair of metals whose spheres gain most s electrons in r²SCAN. Beside an H, those must also match the metals that hold the electrons in our DFT code. If that leaves no O or no metal, the most changed one is added, which is that within 4 Å whose 1s level the defect moves most, up or down. In, Ga and Zn count as bonded to O within 2.65, 2.35 and 2.5 Å, and to H within 2.45, 2.2 and 2.25, and H to O within 1.3. Against PySCF's r²SCAN with all electrons in 11 small molecules, the gradients at In, Ga and Zn were on average 10 to 12% too small with the usual potentials, and 2 to 4% with semicore ones, which free the next s and p shells. With either they were about 4% too small at O, and 3% too large at H. In four cells of amorphous InGaZnO₄, semicore potentials raised In's by 10%, Ga's by 9% and Zn's by 4%. No value here is corrected for that. In five defects' cells with the usual potentials, a cutoff of 600 eV or four k-points moved an element's in r²SCAN by under 1% on average. No larger cell was tried, and no second code has repeated a film. Against seven measured couplings of Zn, Ga and O in crystalline oxides and hydroxides, r²SCAN's median miss was 20%, which misses our bar of 15%, LAK's 20% and HSE06's 18%. r²SCAN's were 20 to 26% too small at three Ga, 43% at the one Zn, and up to 17% too large at three O. With semicore potentials, which we tried afterwards, its median miss was 18%. We found none at In or H, or in a film. Sites with no such form, which can be most of them, give no value. Two sites that lead to one form count once, and a quantity is over those that have it in all its methods. The methods share their atoms, so they can agree on a difference that is only the sample's scatter."], "members": [{"member": "In:Ga:Zn = 0:5:1, cooled at 10 K/ps", "note": "Over 11 values, with a standard error of about 3.8. In 4, the form leaves a lasting rearrangement of the film.", "r²SCAN": 26.6, "LAK": 27.0, "HSE06": 27.1}, {"member": "In:Ga:Zn = 0:2:1, cooled at 10 K/ps", "note": "Over 13 values, with a standard error of about 2.5. In 6, the form leaves a lasting rearrangement of the film.", "r²SCAN": 26.1, "LAK": 26.5, "HSE06": 26.9}, {"member": "In:Ga:Zn = 0:1:1, cooled at 10 K/ps", "note": "Over 14 values, with a standard error of about 3.2. In 5, the form leaves a lasting rearrangement of the film. In 2, the form lies over another that a wider search found at its site.", "r²SCAN": 29.5, "LAK": 29.9, "HSE06": 30.1}, {"member": "In:Ga:Zn = 0:1:2, cooled at 30 K/ps", "note": "Over 17 values, with a standard error of about 2.4. In 8, the form leaves a lasting rearrangement of the film.", "r²SCAN": 25.0, "LAK": 25.4, "HSE06": 25.7}, {"member": "In:Ga:Zn = 0:1:5, cooled at 30 K/ps", "note": "Over 22 values, with a standard error of about 1.9. In 8, the form leaves a lasting rearrangement of the film. In 1, the form lies over another that a wider search found at its site.", "r²SCAN": 24.9, "LAK": 25.4, "HSE06": 25.6}], "agreement": {"margin": 5.4, "all methods": {"on_each_member's_sign": {"agree": 5, "disagree": 0}, "on_each_pair's_order": {"agree": 0, "disagree": 0}}, "LAK against r²SCAN": {"on_each_member's_sign": {"agree": 5, "disagree": 0}, "on_each_pair's_order": {"agree": 0, "disagree": 0}, "mean_difference": 0.42, "mean_absolute_difference_as_percent_of_the_mean_size": 1.6, "mean_absolute_difference_in_changes_between_members_as_percent_of_their_mean_size": null}, "HSE06 against r²SCAN": {"on_each_member's_sign": {"agree": 5, "disagree": 0}, "on_each_pair's_order": {"agree": 0, "disagree": 0}, "mean_difference": 0.66, "mean_absolute_difference_as_percent_of_the_mean_size": 2.5, "mean_absolute_difference_in_changes_between_members_as_percent_of_their_mean_size": null}}}, {"quantity": "the mean over a film of the size of ⁶⁷Zn's C_Q at the nearest metal to an H on metal at charge −1, in MHz", "methods_and_checks": ["Plane-wave PAW DFT in VASP 6.6.1, with the potentials In_d, Ga_d_GW, Zn, O and H, at 450 eV, in a periodic amorphous cell of about 72 metal atoms, made self-consistent at the one k-point (¼, ¼, ¼). Each run begins with a rough one in PBEsol, which in a charged cell gives a BRMIX warning, as it starts from neutral atoms. Every run is a single point at a structure that r²SCAN relaxed in our DFT code, in a cell that a learned potential had quenched. A defect's structure is a minimum from a search about one site. It needn't be the lowest there, nor its charge the stable one. The cell has one defect for about 100 O, and a uniform background cancels any charge. Its O are matched to the perfect film's by the least movement, which also names any vacant site, and a distance from the defect is from the nearest of that site and its H. r²SCAN and LAK are meta-GGAs, and HSE06 is a screened hybrid. A quadrupole coupling, as NMR sees it, is C_Q = eQV_zz/h, where V_zz is the largest principal value in size of the electric field gradient at the nucleus, with the atoms at rest and no spin. η is that tensor's asymmetry, from 0 to 1, and near 1 the sign of C_Q means little. Q is 2.85783 for ²H, −25.58 for ¹⁷O, 772 for ¹¹⁵In, 107 for ⁷¹Ga and 122 for ⁶⁷Zn, in mb (Pyykkö, Mol. Phys. 116, 1328, 2018), the last good to 8%. The cores are frozen, so their polarisation is left out. The atoms described are any H, any hydroxyl's O, the nearest metal to any H on metal and, where electrons are trapped, the nearby metal or pair of metals whose spheres gain most s electrons in r²SCAN. Beside an H, those must also match the metals that hold the electrons in our DFT code. If that leaves no O or no metal, the most changed one is added, which is that within 4 Å whose 1s level the defect moves most, up or down. In, Ga and Zn count as bonded to O within 2.65, 2.35 and 2.5 Å, and to H within 2.45, 2.2 and 2.25, and H to O within 1.3. Against PySCF's r²SCAN with all electrons in 11 small molecules, the gradients at In, Ga and Zn were on average 10 to 12% too small with the usual potentials, and 2 to 4% with semicore ones, which free the next s and p shells. With either they were about 4% too small at O, and 3% too large at H. In four cells of amorphous InGaZnO₄, semicore potentials raised In's by 10%, Ga's by 9% and Zn's by 4%. No value here is corrected for that. In five defects' cells with the usual potentials, a cutoff of 600 eV or four k-points moved an element's in r²SCAN by under 1% on average. No larger cell was tried, and no second code has repeated a film. Against seven measured couplings of Zn, Ga and O in crystalline oxides and hydroxides, r²SCAN's median miss was 20%, which misses our bar of 15%, LAK's 20% and HSE06's 18%. r²SCAN's were 20 to 26% too small at three Ga, 43% at the one Zn, and up to 17% too large at three O. With semicore potentials, which we tried afterwards, its median miss was 18%. We found none at In or H, or in a film. Sites with no such form, which can be most of them, give no value. Two sites that lead to one form count once, and a quantity is over those that have it in all its methods. The methods share their atoms, so they can agree on a difference that is only the sample's scatter."], "members": [{"member": "In:Ga:Zn = 0:5:1, cooled at 10 K/ps", "note": "Over 6 values, with a standard error of about 2.3. In 1, the form leaves a lasting rearrangement of the film. In 6, the form is of a sort that usually isn't the lowest at this charge.", "r²SCAN": 17.8, "LAK": 18.1, "HSE06": 18.0}, {"member": "In:Ga:Zn = 0:2:1, cooled at 10 K/ps", "note": "Over 8 values, with a standard error of about 5.2. In 4, the form leaves a lasting rearrangement of the film. In 8, the form is of a sort that usually isn't the lowest at this charge.", "r²SCAN": 22.3, "LAK": 22.5, "HSE06": 22.7}, {"member": "In:Ga:Zn = 0:1:1, cooled at 10 K/ps", "note": "Over 25 values, with a standard error of about 1.2. In 6, the form leaves a lasting rearrangement of the film. In 25, the form is of a sort that usually isn't the lowest at this charge. In 1, the form relaxes to another structure in HSE06.", "r²SCAN": 22.9, "LAK": 23.4, "HSE06": 23.8}, {"member": "In:Ga:Zn = 0:1:2, cooled at 30 K/ps", "note": "Over 22 values, with a standard error of about 1.5. In 22, the form is of a sort that usually isn't the lowest at this charge. In 10, the form leaves a lasting rearrangement of the film. In 1, the form lies over another that a wider search found at its site."}, {"member": "In:Ga:Zn = 0:1:5, cooled at 30 K/ps", "note": "Over 26 values, with a standard error of about 1.8. In 9, the form leaves a lasting rearrangement of the film. In 26, the form is of a sort that usually isn't the lowest at this charge.", "r²SCAN": 19.9, "LAK": 20.3, "HSE06": 20.6}]}]}